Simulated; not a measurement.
{"material": "AlN with B on 4.17% of the cation sites, as a (0001) film at -3% biaxial strain", "series": ["AlN with 2 B on cation sites, in a cell of 48 formula units, as a film: the strain changes", "AlN with n B on cation sites, in a cell of 48 formula units, as a film at -3% strain: the number n changes"], "method": "Plane-wave PAW DFT in our DFT code, with static nuclei, in a neutral periodic cell of 48 formula units, Al46B2N48. Structures were searched with the learned potential PET-MAD, which also proposed the steps, and relaxed on r²SCAN+rVV10's forces at the k-point (¼, ¼, ¼). Values in r²SCAN, PBEsol and LDA are each relaxed again in that functional, on its own lattice, and HSE06's are single points on the r²SCAN+rVV10 structures. Energies, gaps and charges are taken on four k-points that include Γ, after a search for lower electronic states, which also tries spin in the main method, and in the others if the gap is narrow. A gap is between the last filled and the first empty level there, a defect's included. The smooth cutoff is centred at 570 eV, or 510 eV in HSE06. The film is a bulk cell with no surfaces, whose plane is held at this strain from the same composition's stress-free wurtzite phase (positive is tensile). Its height is free. The cations are in one fixed quasi-random arrangement. Coordinations are Hoppe's effective ones, with their weighted bond lengths. The dopants' and vacancies' sites aren't searched again in the reversed state, so it can differ in energy. Uniform reversal is a climbing elastic band on which the columns of atoms along c are held in step. The atoms are otherwise free. A barrier is its top over the starting state. That top wasn't tested for a second unstable direction, so a lower way may lie beside it. The polarisation is half the charge that a reversal moves along c, by Berry phases. Those phases, and the images' and the reversed state's energies, are at (¼, ¼, ¼). The steepest slope is the field along c at which the band's own path would run downhill throughout. Nothing is relaxed in a field, so it only estimates the intrinsic coercive field. Real films switch by nuclei and moving walls, at lower fields. The free path holds no atoms, and its barrier depends on the cell's size. It was searched with PET-MAD, on which its way between the saddles rests. The other methods have only the saddle that is highest in the main one.", "known_errors": ["The checks against measurements give mean differences, for r²SCAN+rVV10 unless another method is named. Our marks were set beforehand. A value's is in brackets, and changes between compositions or stresses have to be within 50% of their size, with 80% going the right way.", "The polarisation, against the remanent one of AlScN, AlBN, AlYN, AlGdN, GaScN and ZnMgO films: 7% off on 15 values (mark 10%); the changes are 37% off; 6 of 6 go the right way. This met our marks.", "The steepest slope of a uniform reversal's energy against its polarisation, in stress-free cells, against alloy films' coercive fields: 4.0 times as large on 9 values (mark 50%). This missed our marks. In clamped AlScN it's 6 times. Films switch by nuclei and moving walls.", "That slope's relative changes, against those of coercive fields: the changes are 39% off; 12 of 14 go the right way. This met our marks.", "Barriers have no measured values. Other dopants weren't checked, nor the effects of vacancies.", "VASP's r²SCAN+rVV10 differs by 1% on 6 barriers (of 228 meV per formula unit on average).", "In undoped crystals, on 24 barriers (of 409 meV per formula unit on average), the differences from the RPA are 3% for r²SCAN+rVV10, 4% for r²SCAN, 8% for PBEsol, 4% for LDA and 2% for HSE06.", "The free path is searched twice, the second time harder, and the lower sound one is kept. ", "Our DFT code warns that the Berry phases' mesh is coarse, but 2×2×4 k-points changed 7 polarisations by 0.2% at most.", "Another quasi-random arrangement of the dopants changed 12 uniform barriers by 4% on average, and 19 meV per formula unit at most."], "starting_state": {"r²SCAN+rVV10": {"a_A": 2.99, "c_A": 5.018, "c_over_a": 1.678, "mean_u": 0.3736, "least_and_most_buckling_of_a_column_A": [0.61, 0.74], "volume_per_cation_site_A3": 19.42, "by_element": {"Al": {"coordination": 4.0, "bond_A": 1.857, "bader_charge_e": 2.5}, "B": {"coordination": 4.0, "bond_A": 1.638, "bader_charge_e": 2.22}, "N": {"coordination": 3.9, "bond_A": 1.841, "bader_charge_e": -2.49}}, "mean_stress_in_the_plane_GPa": -16.9}, "gap_eV": {"r²SCAN+rVV10": 5.3, "HSE06": 6.07}}, "uniform_reversal": {"by the layered hexagonal structure": {"motion": "Each buckled layer flattens, and buckles the other way.", "barrier_meV_per_formula_unit": {"r²SCAN+rVV10": 657.4, "r²SCAN": 650.1, "PBEsol": 624.4, "LDA": 647.0, "HSE06": 649.0}, "polarisation_uC_per_cm2": {"r²SCAN+rVV10": 151.8, "r²SCAN": 151.3, "PBEsol": 151.1, "LDA": 153.8}, "steepest_slope_as_a_field_there_and_back_MV_per_cm": {"r²SCAN+rVV10": [53.6, 53.6], "r²SCAN": [54.7, 54.7], "PBEsol": [50.3, 50.2], "LDA": [52.3, 52.3]}, "reversed_state's_energy_meV_per_formula_unit": {"r²SCAN+rVV10": 0.0, "r²SCAN": 0.0, "PBEsol": 0.0, "LDA": 0.0}, "r²SCAN+rVV10": {"anions'_mean_travel_against_the_cations_A": 1.268, "effective_charge_of_an_anion_over_that_travel_e": -2.9, "images": {"charge_switched_uC_per_cm2": [0.0, 4.8, 16.2, 37.0, 68.4, 107.5, 151.8, 194.6, 233.0, 264.5, 286.1, 298.4, 303.6], "energy_meV_per_formula_unit": [0.0, 14.7, 72.3, 198.8, 396.0, 581.0, 657.7, 586.2, 409.0, 212.7, 79.2, 16.2, 0.0], "largest_force_left_eV_per_A": 0.04}}, "top": {"r²SCAN+rVV10": {"a_A": 2.99, "c_A": 4.786, "c_over_a": 1.601, "mean_u": 0.5, "least_and_most_buckling_of_a_column_A": [0.0, 0.0], "volume_per_cation_site_A3": 18.53, "by_element": {"Al": {"coordination": 3.2, "bond_A": 1.758, "bader_charge_e": 2.52}, "B": {"coordination": 3.0, "bond_A": 1.443, "bader_charge_e": 2.33}, "N": {"coordination": 3.1, "bond_A": 1.73, "bader_charge_e": -2.51}}, "mean_stress_in_the_plane_GPa": -52.1}, "gap_eV": {"r²SCAN+rVV10": 4.49, "HSE06": 5.18}}}}, "lowest_free_path_found": {"search": "PET-MAD relaxed 10 paths, towards 1 reversed state. The one that was kept, by its r²SCAN+rVV10 top, began as the route by the layered hexagonal structure, taken by single columns. It has 22 high summits in PET-MAD, of which r²SCAN+rVV10 refined 1.", "barrier_meV_per_formula_unit": {"r²SCAN+rVV10": 98.1, "r²SCAN": 93.6, "PBEsol": 96.1, "LDA": 100.3, "HSE06": 94.4}, "r²SCAN+rVV10": {"barrier_eV_per_cell": 4.71, "barrier_over_the_lowest_uniform_one": 0.15, "columns_at_the_top": {"under a fifth of the way": 13, "on their way": 1, "over four fifths of the way": 10}}, "top": {"r²SCAN+rVV10": {"a_A": 2.99, "c_A": 5.126, "c_over_a": 1.714, "mean_u": 0.4839, "least_and_most_buckling_of_a_column_A": [-0.78, 0.78], "volume_per_cation_site_A3": 19.84, "by_element": {"Al": {"coordination": 3.9, "bond_A": 1.85, "bader_charge_e": 2.5}, "B": {"coordination": 3.9, "bond_A": 1.62, "bader_charge_e": 2.25}, "N": {"coordination": 3.8, "bond_A": 1.832, "bader_charge_e": -2.49}}, "mean_stress_in_the_plane_GPa": -17.6}, "gap_eV": {"r²SCAN+rVV10": 4.8, "HSE06": 5.52}}}, "changes": {"from": "AlN with B on 4.17% of the cation sites, as a (0001) film at 0% biaxial strain", "the barrier to uniform reversal by the layered hexagonal structure, in meV per formula unit": {"r²SCAN+rVV10": 231.1, "r²SCAN": 221.3, "PBEsol": 230.6, "LDA": 243.1, "HSE06": 226.9, "methods_agree_on_the_sign": "yes"}, "the barrier on the lowest free path found, in meV per formula unit": {"r²SCAN+rVV10": 10.4, "r²SCAN": 9.5, "PBEsol": 10.8, "LDA": 11.6, "HSE06": 9.8, "methods_agree_on_the_sign": "yes"}, "the polarisation that reverses by the layered hexagonal structure, in μC/cm²": {"r²SCAN+rVV10": 14.7, "r²SCAN": 14.5, "PBEsol": 15.2, "LDA": 15.6, "methods_agree_on_the_sign": "yes"}}, "r²SCAN+rVV10_structure_at_the_top_by_the_layered_hexagonal_structure": {"cell_A": [[8.97, 0.0, 0.0], [0.0, 10.357, 0.0], [0.0, 0.0, 9.573]], "fractional_positions": {"Al": "0.9940 0.0008 0.9685; 0.1620 0.2504 0.9798; 0.9943 0.1633 0.2408; 0.1673 0.4104 0.2211; 0.0099 0.9954 0.4671; 0.1762 0.2396 0.4571; 0.0020 0.1673 0.6931; 0.1673 0.4165 0.7182; 0.9980 0.4993 0.9938; 0.1660 0.7474 0.9924; 0.9901 0.6713 0.2197; 0.1683 0.9219 0.1995; 0.0057 0.5033 0.4461; 0.1729 0.7605 0.4435; 0.0060 0.6659 0.7183; 0.1675 0.9172 0.7388; 0.3347 0.9986 0.9709; 0.5052 0.2537 0.9751; 0.3390 0.1611 0.1956; 0.5101 0.4245 0.2252; 0.4899 0.2422 0.4616; 0.3319 0.1669 0.7443; 0.4948 0.4129 0.7117; 0.3345 0.5014 0.9952; 0.5014 0.7441 0.9427; 0.3471 0.6711 0.2275; 0.5071 0.9058 0.1910; 0.3334 0.4991 0.4451; 0.4929 0.7608 0.4958; 0.3269 0.6649 0.7108; 0.4986 0.9225 0.7441; 0.6730 0.0018 0.9759; 0.8327 0.2501 0.9687; 0.6666 0.1675 0.2417; 0.8238 0.4271 0.2298; 0.6529 0.9956 0.4594; 0.8327 0.2563 0.4657; 0.6655 0.1652 0.6917; 0.8380 0.4163 0.7070; 0.6681 0.4998 0.9425; 0.8325 0.7494 0.9481; 0.8271 0.9061 0.2433; 0.6610 0.5056 0.4912; 0.8317 0.7448 0.4873; 0.6653 0.6680 0.7159; 0.8340 0.9192 0.6944", "B": "0.3333 0.9984 0.4681; 0.6667 0.6683 0.2187", "N": "0.9955 0.9934 0.2340; 0.1680 0.2405 0.2227; 0.9992 0.1663 0.4646; 0.1687 0.4096 0.4557; 0.0032 0.9997 0.7016; 0.1680 0.2500 0.7142; 0.9978 0.1659 0.9693; 0.1668 0.4174 0.9835; 0.0008 0.5004 0.2223; 0.1689 0.7518 0.2206; 0.0045 0.6732 0.4528; 0.1932 0.9295 0.4646; 0.0022 0.5008 0.7175; 0.1668 0.7531 0.7153; 0.9968 0.6669 0.9852; 0.1600 0.9152 0.9736; 0.3415 0.9936 0.1785; 0.4999 0.2540 0.2254; 0.3339 0.1379 0.4656; 0.5001 0.4126 0.4614; 0.3311 0.0016 0.7607; 0.4978 0.2467 0.7113; 0.3348 0.1723 0.9743; 0.5022 0.4200 0.9755; 0.3341 0.5004 0.2213; 0.5283 0.7387 0.2186; 0.3356 0.6673 0.4557; 0.4717 0.9279 0.4682; 0.3328 0.5002 0.7189; 0.4913 0.7545 0.7199; 0.3351 0.6685 0.9826; 0.5087 0.9122 0.9669; 0.6644 0.9994 0.2311; 0.8313 0.2570 0.2311; 0.6659 0.1662 0.4655; 0.8320 0.4262 0.4641; 0.6649 0.9981 0.7042; 0.8332 0.2493 0.7033; 0.6672 0.1665 0.9679; 0.8320 0.4166 0.9727; 0.6661 0.5288 0.2212; 0.8068 0.7371 0.2222; 0.6585 0.6730 0.5083; 0.8311 0.9149 0.4662; 0.6652 0.4943 0.7125; 0.8400 0.7514 0.7132; 0.6688 0.6650 0.9261; 0.8332 0.9135 0.9715"}}, "run_times": ["one route's r²SCAN+rVV10 relaxations and elastic bands in our DFT code, with starts and steps from PET-MAD (96 atoms): 782 s on 8 vCPUs (AMD EPYC).", "a search for paths with PET-MAD, and its r²SCAN+rVV10 saddles in our DFT code, 2 runs (96 atoms): 2,882 to 5,068 s each on 16 vCPUs (AMD EPYC).", "r²SCAN+rVV10 single points in our DFT code, with a search for lower electronic states and Bader charges (96 atoms): 90 s on 16 vCPUs (AMD EPYC).", "the phases, bands and saddle relaxed again in r²SCAN, in our DFT code, with steps from PET-MAD (96 atoms): 810 s on 8 vCPUs (AMD EPYC).", "r²SCAN single points in our DFT code, with a search for lower electronic states (96 atoms): 34 s on 16 vCPUs (AMD EPYC).", "the phases, bands and saddle relaxed again in PBEsol, in our DFT code, with steps from PET-MAD (96 atoms): 547 s on 8 vCPUs (AMD EPYC).", "PBEsol single points in our DFT code, with a search for lower electronic states (96 atoms): 23 s on 16 vCPUs (AMD EPYC).", "the phases, bands and saddle relaxed again in LDA, in our DFT code, with steps from PET-MAD (96 atoms): 534 s on 8 vCPUs (AMD EPYC).", "LDA single points in our DFT code, with a search for lower electronic states (96 atoms): 28 s on 16 vCPUs (AMD EPYC).", "HSE06 single points in our DFT code, with a search for lower electronic states (96 atoms): 21 s on one H200.", "r²SCAN+rVV10 single points in our DFT code, with a search for lower electronic states and Berry phases (96 atoms): 75 s on 16 vCPUs (AMD EPYC).", "r²SCAN single points in our DFT code, with a search for lower electronic states and Berry phases (96 atoms): 95 s on 16 vCPUs (AMD EPYC).", "PBEsol single points in our DFT code, with a search for lower electronic states and Berry phases (96 atoms): 57 s on 16 vCPUs (AMD EPYC).", "LDA single points in our DFT code, with a search for lower electronic states and Berry phases (96 atoms): 53 s on 16 vCPUs (Intel Xeon)."]}